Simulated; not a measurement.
{"formula": "V5W2Fe", "space_group": "I4/mmm", "property": "altermagnetism and spin splitting", "method": {"name": "r²SCAN", "program": "dft", "known_error": "Its classing of a given order agreed with a second analysis for all 137 antiferromagnets in our tests, so it is as sure as the calculated order and structure."}, "notes": ["The values leave out spin–orbit coupling.", "The remaining notes are on the crystal's structure and ground state.", "r²SCAN puts the magnetic metals Cr, Fe and Co too low in energy beside many of their compounds, so one that has been made can seem unstable, most of all where that element is among its competing phases.", "r²SCAN can give a metal moments that are too large, or that the real one lacks, and can choose the wrong order."], "structure": {"cell": {"a": 4.271, "c": 12.04}, "sites": [["V", "2a", 0, 0, 0], ["V", "8g", 0, 0.5, 0.1224], ["W", "4e", 0, 0, 0.2478], ["Fe", "2b", 0, 0, 0.5]], "relaxed_in": "r²SCAN", "starting_structure": "a calculated one from the Alexandria database"}, "values": {"is_altermagnet": false, "largest_spin_moment_within_a_sphere_μB": 2.07}, "ground_state": {"method": "r²SCAN", "program": "dft", "energy_above_hull_meV_per_atom": 37, "magnetic_order": "antiferromagnetic"}, "notes_on_the_results": {"notes": ["In the calculated order, spins are opposed in all of the Fe–V2 pairs at 2.59 Å and in all of the V1–V2 pairs at 2.59 Å. An element's sites are numbered as they come in the structure. The real crystal's pattern can be another.", "It isn't an altermagnet, since a translation takes one spin's atoms to the other's, which makes the two spins' bands the same at every k-point. None of the orders that were searched is one."]}}